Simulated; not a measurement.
{"title": "Pt dissolved in β-W", "series": ["Guests in β-W, on the host's site", "Pt in elemental metals, on the host's site"], "method": "Plane-wave PAW DFT in our DFT code, in a neutral periodic cell of the ideal crystal, of fixed size, at 0 K, with no zero-point energy or spin–orbit coupling. The learned potential PET-OMat-S 1.0 proposed starting structures, and gives none of the values. r²SCAN relaxed them with quicker settings: a 2×2×2 k-mesh, a smearing of 0.2 eV, coarser grids, larger cores for a host's late metals, and plane waves that fade out around 390 eV. r²SCAN's energies are single points at those structures, on a 5×5×5 mesh (interpolated from a coarser one) with that cutoff at 570 eV and a search for lower electronic and magnetic states, and are extrapolated from a smearing of 0.1 eV to none. PBEsol, RPBE and optB86b-vdW gave single points on the coarse mesh, with spin only where r²SCAN has moments and with those structures stretched to each one's own lattice, and take r²SCAN's correction for the mesh.", "definitions": "A solution energy is that of putting one guest atom in the crystal, and is positive where that costs energy. The guest comes from face-centred cubic Pt. A removed host atom joins the host. A relaxation volume is by how much the defect would swell a free crystal, from the cell's pressure. The strain energy is roughly what that swelling would take off the solution energy, and hasn't been taken off. A route's highest saddle includes the making of any vacancy, and so is its activation energy in equilibrium, along its easiest direction. Routes and sites that aren't listed aren't compared, and may be lower.", "known_errors": "These solution energies haven't been checked against measurements. In metals, solutes' activation energies by vacancies were on average 6% off the measured ones, and their differences 74%. That misses our mark for the differences. In tests, a final mesh 1.6 times as dense moved 9 solution energies by 0.03 eV on average (0.9% of their size, and 0.06 eV at most). Cells of twice the size moved 15 solution energies by 0.05 eV on average (1.4% of their size, and 0.19 eV at most). VASP in our DFT code's place moved 9 solution energies by 0.01 eV on average (0.3% of their size, and 0.03 eV at most).", "host": {"name": "β-W", "structure": "A15 (the β phase)", "space_group": "Pm-3n (223)", "r²SCAN lattice constants, Å": [5.054, 5.054, 5.054], "r²SCAN bulk modulus, GPa": 314, "supercell": "128 sites, at least 14.29 Å from their images"}, "sites": {"on the W site": {"solution energy, eV": {"r²SCAN": -0.28, "PBEsol": -0.38, "RPBE": -0.25, "optB86b-vdW": -0.32}, "agreement": "r²SCAN, PBEsol, RPBE and optB86b-vdW put it from -0.38 to -0.25 eV, a spread of 46% of r²SCAN's value.", "in r²SCAN": {"guest's nearest atoms' distances, Å": {"W": [2.83, 2.83, 2.83, 2.83, 2.83, 2.83, 2.83, 2.83, 2.83, 2.83, 2.83, 2.83]}, "guest's Bader charge, e": -1.55, "guest's Bader volume, Å³": 19.4, "guest's moment, μB": 0.0, "relaxation volume, Å³": -2.0, "those distances in the perfect crystal, Å": {"W": [2.83, 2.83, 2.83, 2.83, 2.83, 2.83, 2.83, 2.83, 2.83, 2.83, 2.83, 2.83]}, "guest's distance from the site, Å": 0.0, "largest move of a host atom, Å": 0.02, "strain energy of the fixed cell, eV": 0.0, "atoms around the guest (x y z from it, Å)": "W 2.53 -1.27 0.00; W -2.53 -1.27 0.00; W -1.27 0.00 -2.53; W -1.27 0.00 2.53; W -2.53 1.27 0.00; W 2.53 1.27 0.00; W 0.00 -2.53 -1.27; W 1.27 0.00 2.53; W 1.27 0.00 -2.53; W 0.00 -2.53 1.27; W 0.00 2.53 -1.27; W 0.00 2.53 1.27", "each Wyckoff site's energy over the lowest, with the quicker settings, eV": [["2a", 0.0], ["6c", 1.19]]}}}, "compared": {"each route's highest saddle over the guest on its lowest site, eV": {"by vacancies": {"r²SCAN": 6.99, "PBEsol": 6.88, "RPBE": 6.45, "optB86b-vdW": 6.62}}}, "run_times": ["r²SCAN relaxation of the perfect supercell, in our DFT code (128 atoms): 149 s on 16 vCPUs (AMD EPYC).", "r²SCAN single points at the full cutoff, on the fine mesh with a search for lower electronic states, and on the coarse mesh, in our DFT code, 2 runs (128 atoms): 57 to 60 s each on one H100.", "single points in PBEsol, RPBE, optB86b-vdW, in our DFT code, 2 runs (128 atoms): 12 to 14 s each on one H100.", "relaxations of a reference crystal or molecule in each functional, in our DFT code, 6 runs (1 to 8 atoms): 9 to 31 s each on 8 vCPUs (AMD EPYC, AMD EPYC 9755).", "a search for single sites' forms with the learned potential PET-OMat-S 1.0, which only proposes structures (128 atoms): 80 s on 4 vCPUs (AMD EPYC).", "r²SCAN relaxations of one site, in our DFT code (128 atoms): 722 s on 8 vCPUs (Intel Xeon 6975P-C)."]}